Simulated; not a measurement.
{"material": "amorphous As₃₅Ge₂₃In₁₀Se₃₂", "nominal_atomic_percent": {"As": 35.0, "Ge": 23.0, "In": 10.0, "Se": 32.0}, "how_its_cells_were_made": "A learned potential (a NEP) cooled 6 melts of about 100 atoms (starting temperature 1200 K) at 0.7 K/ps, under 0.3 GPa, and another, PET-MAD, annealed them. VASP, in r²SCAN+rVV10 without spin, then relaxed each glass's atoms and volume at 0 K. The melts were cooled under a load, which was chosen to bring six trial glasses near their measured densities. So fast a quench leaves more disorder than a real glass has, and the composition may really crystallise or unmix.", "cell": "Number 5 of 6. One cell's values scatter about the glass's.", "atoms_in_the_cell": {"As": 34, "Ge": 22, "In": 10, "Se": 31}, "structure": {"method": "A learned potential's quench, last relaxed in r²SCAN+rVV10 by our DFT code.", "cubic_cell_side_angstrom": 13.666, "positions_angstrom": {"As": [[3.09, 6.35, 0.73], [2.93, 13.2, 9.59], [5.38, 9.77, 0.42], [9.27, 13.07, 13.56], [10.62, 3.47, 3.59], [11.97, 8.96, 5.17], [3.73, 7.74, 11.03], [8.62, 13.55, 10.07], [4.71, 9.19, 2.68], [9.82, 11.46, 11.75], [8.82, 11.25, 1.5], [8.61, 0.45, 4.34], [10.74, 11.02, 4.87], [3.03, 10.88, 8.82], [1.67, 10.77, 5.94], [7.11, 9.03, 9.98], [9.58, 1.58, 2.36], [1.15, 13.09, 11.35], [3.64, 10.23, 11.1], [7.34, 1.67, 8.09], [9.63, 7.71, 0.11], [7.61, 10.34, 12.01], [2.52, 8.42, 1.94], [12.47, 12.76, 10.32], [9.29, 9.53, 9.01], [13.17, 11.87, 8.17], [1.54, 7.59, 4.04], [1.73, 7.16, 12.42], [2.96, 7.36, 7.78], [1.39, 10.73, 12.05], [7.33, 12.36, 3.1], [6.57, 12.41, 10.89], [0.31, 9.78, 4.09], [10.93, 7.0, 2.05]], "Ge": [[12.04, 1.35, 9.3], [12.69, 3.54, 2.13], [12.05, 4.38, 12.6], [10.95, 9.65, 13.08], [7.04, 5.37, 1.58], [4.79, 13.31, 0.85], [11.67, 0.32, 2.36], [5.95, 7.11, 2.97], [10.97, 6.6, 12.01], [1.18, 0.24, 8.01], [11.08, 11.58, 2.43], [13.63, 2.46, 5.3], [10.15, 4.69, 8.99], [6.88, 0.02, 13.04], [2.97, 8.71, 5.72], [4.72, 3.52, 12.62], [11.07, 12.51, 6.96], [4.9, 7.52, 13.17], [9.05, 11.94, 8.32], [5.81, 1.33, 10.04], [8.1, 4.0, 7.79], [9.53, 5.01, 1.9]], "In": [[5.65, 10.71, 8.48], [6.86, 2.53, 4.39], [1.89, 1.27, 1.73], [0.45, 5.35, 9.13], [3.01, 11.18, 0.44], [2.71, 12.65, 4.38], [7.99, 10.45, 4.92], [4.44, 4.11, 7.87], [12.22, 9.13, 7.99], [6.78, 6.97, 6.11]], "Se": [[6.75, 5.94, 12.92], [0.96, 8.03, 8.94], [5.94, 3.32, 2.02], [12.95, 0.3, 4.33], [11.96, 5.44, 7.67], [8.08, 7.96, 3.77], [6.93, 2.31, 12.07], [5.33, 2.05, 6.53], [1.31, 12.39, 2.14], [4.4, 0.63, 3.13], [12.89, 5.77, 1.11], [9.76, 3.88, 13.51], [7.15, 12.21, 6.87], [10.64, 2.88, 10.52], [12.29, 8.56, 11.39], [2.19, 5.16, 6.99], [1.24, 3.42, 3.16], [12.9, 1.6, 0.62], [8.93, 8.54, 6.85], [5.31, 9.3, 6.09], [3.91, 2.98, 10.16], [4.81, 5.91, 4.68], [2.12, 1.21, 5.99], [11.08, 1.27, 7.11], [3.4, 1.27, 13.23], [8.35, 4.56, 5.47], [0.53, 2.33, 9.19], [9.22, 6.33, 10.38], [6.43, 5.7, 8.49], [1.38, 4.94, 11.53], [12.55, 10.21, 1.14]]}}, "density": {"method": "The volume that VASP's r²SCAN+rVV10 gave after the learned potential's quench.", "known_error": "It was about 4% under the measured density in 32 chalcogenide glasses and films.", "g_per_cm3": 5.04}, "thermal_conductivity": {"method": "Calculated by the harmonic theory of Allen and Feldman, in r²SCAN+rVV10 without spin, by our plane-wave PAW DFT code. That relaxed the cell's atoms again at its volume, to 0.003 eV/Å, and found its force constants by perturbation theory, at 300 eV and Γ. They were interpolated to 4×4×4 wavevectors, with the long-ranged forces of the Born charges. A mode's diffusivity sums its couplings to the others by the heat flux, and we gave that sum's delta function a Gaussian's standard deviation of 0.46 meV, which is four spacings of the lower half of the modes. The modes have Bose–Einstein statistics, and the structure is frozen at every temperature. Anharmonicity, the long free paths of sound waves, any electrons' heat and a film's interfaces are left out.", "known_error": "It usually reads low, and it failed its check on changes. For about 35 chalcogenide glasses and films at room temperature, it gave a median of about 0.75 of the measured value, and 0.6 to 1.15 for eight in ten. Most bulk selenides read about 0.7, as did Ge₂Sb₂Te₅, the best-measured film, while one laboratory's films and two Te-rich glasses mostly read high. It followed the changes among bulk Ge–Ga–Se glasses, but among like tellurides it did worse than assuming none. Other temperatures are unchecked, and many such glasses soften or crystallise below 600 K.", "at_300_k_w_per_m_k": 0.201, "along_x_y_and_z_at_300_k_w_per_m_k": [0.197, 0.196, 0.21], "by_temperature_w_per_m_k": {"100 K": 0.177, "150 K": 0.191, "200 K": 0.196, "250 K": 0.199, "300 K": 0.201, "400 K": 0.203, "500 K": 0.203, "600 K": 0.204}}, "dielectric_response": {"method": "Perturbation theory in r²SCAN+rVV10 by our DFT code, on one shifted k-point, with the ions' part from the harmonic modes at Γ. One soft mode can dominate that part in a cell.", "known_error": "These weren't checked against measurements, and defect levels in a quenched cell's gap can inflate them. In 99 chalcogenide cells the electronic constant was a median 6% above that of a method in VASP, and the static one 9%. In this cell, the program warned that the k-points may be too few for this response.", "electronic_dielectric_constant": 13.6, "static_dielectric_constant": 27.5, "mean_born_charges_e": {"As": -0.22, "Ge": 1.99, "In": 3.04, "Se": -2.15}}, "run_times": ["r²SCAN+rVV10 relaxation, perturbation theory with a field and Allen–Feldman sums in our DFT code (97 atoms): 816 s on 16 vCPUs (AMD EPYC)."]}